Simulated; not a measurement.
{"formula": "TlFeC3O4N", "space_group": "P2_13", "property": "elastic stiffness", "method": {"name": "r²SCAN, from the stresses under strains of about 1% with the atoms relaxed, at 0 K", "program": "dft", "known_error": "In our tests of r²SCAN on semiconductors and insulators without moments, the bulk modulus was typically 6% from the measured one (167 crystals), and the shear modulus 4%, mostly too high (57)."}, "notes": ["The constants are the independent ones, in Voigt's notation.", "The first three moduli are a polycrystal's, as Hill's means of Reuss's and Voigt's bounds, and they give the sound speeds and the Debye temperature. The hydrostatic bulk modulus is a single crystal's, in the limit of zero pressure. The minimum conductivity is Cahill's estimate of what vibrations alone would carry in the same solid fully disordered, at high temperature, and isn't the crystal's.", "An elastically stable crystal can still have unstable vibrations.", "The values leave out spin–orbit coupling.", "The remaining notes are on the crystal's structure and ground state.", "The gap in r²SCAN is typically 20 to 30% too narrow, by our tests.", "With spin–orbit coupling a gap in r²SCAN is usually too narrow, so it needn't be nearer the real one than the gap without."], "caution": "The crystal's structure or ground state is in some doubt; see the notes after the results.", "structure": {"cell": {"a": 8.855}, "sites": [["Tl", "4a", 0.0615, 0.0615, 0.0615], ["Fe", "4a", 0.557, 0.557, 0.557], ["C", "12b", 0.0613, 0.9115, 0.6396], ["O", "4a", 0.7412, 0.7412, 0.7412], ["O", "12b", 0.0688, 0.8895, 0.7681], ["N", "4a", 0.6642, 0.6642, 0.6642]], "relaxed_in": "r²SCAN", "starting_structure": "a measured one from the Crystallography Open Database"}, "values": {"bulk_modulus_GPa": 11.9, "shear_modulus_GPa": 4.4, "young_modulus_GPa": 11.9, "poisson_ratio": 0.33, "elastically_stable": true, "elastic_constants_GPa": {"C11": 19.9, "C12": 7.9, "C44": 3.6}, "density_g_per_cm3": 3.58, "hydrostatic_bulk_modulus_GPa": 11.9, "bulk_modulus_bounds_GPa": [11.9, 11.9], "shear_modulus_bounds_GPa": [4.3, 4.6], "universal_anisotropy_index": 0.27, "bulk_over_shear_modulus": 2.67, "young_moduli_along_x_y_z_GPa": [15.4, 15.4, 15.4], "linear_compressibilities_along_x_y_z_per_TPa": [28.0, 28.0, 28.0], "longitudinal_sound_speed_km_per_s": 2.23, "transverse_sound_speed_km_per_s": 1.11, "mean_sound_speed_km_per_s": 1.25, "debye_temperature_K": 144, "minimum_lattice_thermal_conductivity_W_per_m_K": 0.37}, "ground_state": {"method": "r²SCAN", "program": "dft", "energy_above_hull_meV_per_atom": 450, "magnetic_order": "none"}, "notes_on_the_results": {"notes": ["The remaining notes are on the crystal's structure and ground state.", "The ground state's band edges weren't searched for again with spin–orbit coupling, so its gap with that may be too wide."]}, "run_times": {"this_property": ["r²SCAN relaxation in a fixed cell for the elastic constants, 3 runs (40 atoms, 32 k-points): from 20 s (2 steps) to 2.1 min (7 steps) on 16 vCPUs (Intel Xeon), summing to 3.9 min."]}}